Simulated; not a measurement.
{"formula": "Tl2TiCl2F4", "space_group": "C2/m", "property": "electric field gradients and quadrupole couplings", "method": {"name": "r²SCAN", "program": "dft", "known_error": "In our tests on 74 crystals, 83 quadrupole couplings of various elements lay typically 10% from the measured ones, and within 25% four times in five, though small ones can be far off."}, "notes": ["The gradients are for atoms at rest. Vzz is the tensor's principal value of largest size. A coupling is the size of eQVzz/h, for the isotope's tabulated quadrupole moment Q (Stone, IAEA, INDC(NDS)-0833, 2021).", "Spin–orbit coupling is left out, which can move the gradients at and beside Tl. In our tests it moved some heavy elements' by next to nothing, and Bi's in Bi₂Se₃ by over half.", "We haven't compared a gradient at Tl with measurement, so the known error doesn't cover it.", "The remaining notes are on the crystal's structure and ground state.", "The gap of a halide in r²SCAN is typically 25 to 35% too narrow, by our tests."], "caution": "Some of these results are doubtful; see the notes after them.", "structure": {"cell": {"a": 11.573, "b": 6.155, "c": 5.175, "beta": 94.12}, "sites": [["Tl", "4i", 0.3567, 0, 0.3372], ["Ti", "2a", 0, 0, 0], ["Cl", "4i", 0.1865, 0, 0.8182], ["F", "8j", 0.0519, 0.2158, 0.2291]], "relaxed_in": "r²SCAN", "starting_structure": "a calculated one from the Alexandria database"}, "values": {"sites": {"Tl": {"Vzz_1e21_V_per_m2": 5.94, "asymmetry": 0.83}, "Ti": {"Vzz_1e21_V_per_m2": 10.5, "asymmetry": 0.13, "isotope": "49Ti", "quadrupole_coupling_size_MHz": 62.9, "highest_NQR_line_MHz": 13.5}, "Cl": {"Vzz_1e21_V_per_m2": 7.73, "asymmetry": 0.18, "Vzz_axis": "towards a neighbouring Ti", "isotope": "35Cl", "quadrupole_coupling_size_MHz": 15.3, "highest_NQR_line_MHz": 7.68}, "F": {"Vzz_1e21_V_per_m2": 4.15, "asymmetry": 0.83}}}, "ground_state": {"method": "r²SCAN", "program": "dft", "energy_above_hull_meV_per_atom": 29, "magnetic_order": "none"}, "notes_on_the_results": {"notes": ["By Löwdin's projections, Cl's p orbital along the axis of Vzz holds 1.72 electrons, and the two across it 1.84 each on average. These counts move charge from anions to cations, so they compare only between sites with like neighbours, and to about 0.03 electron. In our tests an imbalance of under 0.2 electron followed the gradient poorly.", "Where the asymmetry is near 1, Vzz's sign and axis say little."]}, "run_times": {"this_property": ["r²SCAN single point with electric field gradients (9 atoms, 216 k-points): 23 s on 4 vCPUs (Intel Xeon).", "r²SCAN single point (9 atoms, 216 k-points): 27 s on 4 vCPUs (Intel Xeon).", "Together these used 3.3 vCPU-minutes."]}}